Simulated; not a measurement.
{"formula": "BaPtAgIn", "space_group": "R3m", "property": "Bader charges", "method": {"name": "r²SCAN, with Bader's analysis of the density", "program": "our DFT code", "known_error": "In our tests on over 100 crystals, our DFT code's and VASP's mean charges of an element differed by 0.01 e in the median, and by about 0.3 e at most, in perchlorates, where our DFT code's match a calculation with all the electrons."}, "notes": ["A Bader charge is not an oxidation state: in a salt it's usually smaller, and in an alloy it also counts how the atoms share the space.", "Our own script averages the atoms' charges, and gives any maximum of the density on a bond between two like atoms of a non-metal or metalloid to those atoms.", "Electrons between the atoms, as in an electride, count as an atom's unless the density has a maximum there.", "The values leave out spin–orbit coupling."], "structure": {"cell": {"a": 4.735, "c": 16.747}, "sites": [["Ba", "3a", 0, 0, 0], ["Pt", "3a", 0, 0, 0.1956], ["Ag", "3a", 0, 0, 0.8029], ["In", "3a", 0, 0, 0.5154]], "relaxed_in": "r²SCAN", "starting_structure": "a calculated one from the Alexandria database"}, "values": {"mean_charges_e": {"Ba": 1.3, "Pt": -1.23, "Ag": -0.41, "In": 0.34}, "mean_basin_volumes_Å3": {"Ba": 29.3, "Pt": 29.6, "Ag": 25.4, "In": 24.1}}, "ground_state": {"method": "r²SCAN", "program": "our DFT code", "energy_above_hull_meV_per_atom": 55, "magnetic_order": "none"}, "run_times": {"this_property": ["Our DFT code, r²SCAN single point with Bader charges (4 atoms, 1,960 k-points): 43 s on 4 vCPUs (AMD EPYC)."]}}